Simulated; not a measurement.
{"title": "an adsorbed TaF₄ taking F from the terrace, and leaving as TaF₅, on Ta(110) with 1 F on the cell's terrace", "sort": "a metal adatom's uptake of a ligand, and its desorption", "process": "chemical etching, by neutral molecules or atoms in a vacuum, with no ions, light or solvent", "equation": "*TaF₄ + *F → TaF₅(g)", "notation": "A star marks an atom or group that is bound to the metal, and (g) one molecule in the gas. The adatom is written with every ligand that touches it, whether or not that also touches the terrace.", "surface": "Ta(110), with one Ta adatom as *TaF₄, and 1 further F on the terrace in each cell (0.8 per nm²). A learned potential relaxed 240 arrangements, and DFT 3 of the lowest that have just those ligands on the adatom, a further F near it and a whole terrace. The lowest that kept those ligands and the terrace in DFT is used, and another form may be lower.", "series": [{"series": "A metal's adatom takes a ligand from the terrace and desorbs (the element that it takes: F; the atoms of that element that it already has: 4; its other ligands, which are O atoms: 0; the atoms of that element on the cell's terrace: 1)", "what_changes": "the metal and its face", "here": "Ta on Ta(110)"}, {"series": "A metal's adatom takes a ligand from the terrace and desorbs (the metal and its face: Ta on Ta(110); the atoms of that element that it already has: 4; its other ligands, which are O atoms: 0; the atoms of that element on the cell's terrace: 1)", "what_changes": "the element that it takes", "here": "F"}, {"series": "A metal's adatom takes a ligand from the terrace and desorbs (the metal and its face: Ta on Ta(110); the element that it takes: F; its other ligands, which are O atoms: 0; the atoms of that element on the cell's terrace: 1)", "what_changes": "the atoms of that element that it already has", "here": 4}, {"series": "A metal's adatom takes a ligand from the terrace and desorbs (the metal and its face: Ta on Ta(110); the element that it takes: F; the atoms of that element that it already has: 4; its other ligands, which are O atoms: 0)", "what_changes": "the atoms of that element on the cell's terrace", "here": 1}], "method": {"slab": "The slab was cut from the bulk crystal, with 4 atomic layers. The lowest 2 are held at the bulk's places. For this record DFT relaxed all but the 32 held atoms of the slab's 70 (Ta₆₅F₅), in a periodic cell of 11.41 by 11.41 Å at 109° (1.23 nm²) that is 22.5 Å high.", "dft": "Plane-wave PAW DFT, with a cutoff of 570 eV (around which the plane waves fade out), a 3×3 mesh of k-points shifted from Γ by 0.5 and 0.5 of a step, Gaussian smearing of 0.2 eV and a dipole correction. Each gas is one molecule in a box, at the same cutoff. Structures were converged on r²SCAN+rVV10's own forces, to 0.03 eV/Å unless a doubt says otherwise, by our optimiser, in which a learned potential only chooses the next point. Each energy is then a single point with a search for lower electronic states, magnetic ones included. The values in rev-vdW-DF2 and RPBE are such single points on r²SCAN+rVV10's structures, and not those methods' own minima or saddles. RPBE has no dispersion term, so can put a state that dispersion binds, as it does a large adsorbed molecule, far too high.", "search": "Paths were searched with the potential PET-MAD (PET-MAD-S 1.6, learned from r²SCAN without spin), with D3(BJ) added. From 2 choices of reacting atoms it relaxed 97 poses with the bonds half made, tried to climb from 5 of them to saddles, and drove the bonds from 10 other starts, and found 5 paths, repeats included. The choices were of these sorts: with F pulled along the terrace; with F pulled off the terrace. 4 of the lowest paths were then tried in DFT. The record gives the lowest, preferring those without side reactions. Each saddle has a negative curvature in DFT, and was followed down on both sides. A lower path, or another reaction altogether, may exist. Beside those counts, a second search from 24 new starts, with another learned potential, offered DFT two further paths. The path that is given came from it. A further search with the first potential set a terrace's F down all around the group, and pulled it in from 7 places where it came to rest. That gave no path, or none that looked clearly better, for DFT to follow.", "zero_point_terms": "They are harmonic, from the vibrations of 10 atoms at and around the reacting bonds, with all the others held.", "warnings": "The optimiser's points go through the program's interface for dynamics, which can warn of a trajectory's energy whenever the search jumps to an unrelated structure. A real change of electronic state at a given structure shows against its single point, and is then listed as a doubt."}, "known_errors": ["This sort of step hasn't been checked against measurements. In a related check of 14 measured bonds of H, O, Cl and I atoms to metals, r²SCAN+rVV10 overbound by a mean 12% (28% in the four with a halogen), where RPBE erred by 5%.", "In 25 such steps whose site and path were searched again, from other seeds and harder, the barrier moved by a mean 0.09 eV (16%). It fell by 0.1 to 0.2 eV in four, and rose by 0.1 to 0.5 eV in six. ", "Energies are electronic ones, extrapolated to no smearing, with no zero-point, thermal or entropy terms and no spin–orbit coupling. They hold for this slab and coverage, and the slab's size wasn't varied for this case.", "The adatom stands for one that a step edge, an ion or earlier etching has supplied, and the cost of making it isn't included. Real metals often etch through a thicker reacted layer, or as dimers and trimers, which weren't calculated."], "doubts": ["Some of these results are doubtful; see the notes after them."], "reacting_bonds": {"mechanism_searched": "The adatom binds one more F, which may also stay bound to the terrace. The path ends at the adsorbed TaF₅, if that has a minimum, and the desorption is then given only as an energy.", "bonds_to_form": ["Ta65–F70"], "bonds_free_to_break_or_stay": ["Ta62–F70", "Ta57–F70", "Ta58–F70"]}, "outcome": "One saddle was found on the path. The step's largest rise is from the surface before the step to the products apart. Another ligand's bond also changes on the way, so the path isn't that of this uptake alone. The barrier counts from before a move of 3.4 Å to the path's start, whose own saddle wasn't located. At the path's end the new ligand is on 1 terrace atom.", "values": [{"quantity": "barrier, on a path with further reactions", "definition": "The energy of the saddle less that of the surface before the step. The path itself starts 0.39 eV above the latter, and no barrier between those two was calculated.", "eV": {"r²SCAN+rVV10": 1.16, "rev-vdW-DF2": 1.17, "RPBE": 1.48}, "agreement": "The slab's 2 methods with dispersion span 0.01 eV, or 1% of r²SCAN+rVV10's value.", "zero_point_term_to_add_eV": {"r²SCAN+rVV10": -0.03}}, {"quantity": "reverse barrier, with further reactions", "definition": "The energy of the saddle less that of the path's end. It isn't that of the equation as written, since other bonds have changed too (in the path's end, Ta65–F69 parted).", "eV": {"r²SCAN+rVV10": 0.77, "rev-vdW-DF2": 0.84, "RPBE": 1.01}, "agreement": "The slab's 2 methods with dispersion span 0.07 eV, or 9% of r²SCAN+rVV10's value.", "zero_point_term_to_add_eV": {"r²SCAN+rVV10": 0.0}}, {"quantity": "largest rise", "definition": "Each method's own largest rise from one state to a later one, between the reactants and the products, among the states that it calculated. In r²SCAN+rVV10 it's from the surface before the step to the products apart.", "eV": {"r²SCAN+rVV10": 3.65, "rev-vdW-DF2": 2.85, "RPBE": 1.55}, "agreement": "The slab's 2 methods with dispersion span 0.80 eV, or 22% of r²SCAN+rVV10's value.", "zero_point_term_to_add_eV": {"r²SCAN+rVV10": -0.02}}, {"quantity": "reaction energy", "definition": "The energy of the products apart less that of the surface before the step. It's negative where the step releases energy. The surface after was relaxed from this path's end, and may not be in its lowest form.", "eV": {"r²SCAN+rVV10": 3.65, "rev-vdW-DF2": 2.85, "RPBE": 1.55}, "agreement": "The slab's 2 methods with dispersion agree on the sign, and span 0.80 eV, or 22% of r²SCAN+rVV10's value. RPBE, without dispersion, has the same sign as r²SCAN+rVV10.", "zero_point_term_to_add_eV": {"r²SCAN+rVV10": -0.02}}, {"quantity": "reaction energy before anything leaves, with further reactions", "definition": "The energy of the path's end less that of the surface before the step. The path's end may not be the adsorbed product's lowest form. It isn't that of the equation as written, since other bonds have changed too (in the path's end, Ta65–F69 parted).", "eV": {"r²SCAN+rVV10": 0.39, "rev-vdW-DF2": 0.34, "RPBE": 0.47}, "agreement": "The slab's 2 methods with dispersion agree on the sign, and span 0.05 eV, or 13% of r²SCAN+rVV10's value. RPBE, without dispersion, has the same sign as r²SCAN+rVV10.", "zero_point_term_to_add_eV": {"r²SCAN+rVV10": -0.03}}, {"quantity": "desorption energy of what leaves, with further reactions", "definition": "The energy of the products apart less that of the path's end. It includes the surface's relaxation afterwards, and no barrier to it was searched for. The path's end may not be the adsorbed product's lowest form. It isn't that of the equation as written, since other bonds have changed too (in the path's end, Ta65–F69 parted).", "eV": {"r²SCAN+rVV10": 3.26, "rev-vdW-DF2": 2.52, "RPBE": 1.09}, "agreement": "The slab's 2 methods with dispersion agree on the sign, and span 0.74 eV, or 23% of r²SCAN+rVV10's value. RPBE, without dispersion, has the same sign as r²SCAN+rVV10.", "zero_point_term_to_add_eV": {"r²SCAN+rVV10": 0.01}}, {"quantity": "reaction energy to the lowest adsorbed product found", "definition": "The energy of the lowest adsorbed product of a separate search, to which no path was calculated, less that of the surface before the step. In it the adatom is on 4 terrace atoms, and has F at 2.01 Å (on 1 terrace atom), F at 2.03 Å (on 1 terrace atom), F at 2.03 Å (on 1 terrace atom), F at 2.30 Å (on 2 terrace atoms) and F at 2.32 Å (on 2 terrace atoms).", "eV": {"r²SCAN+rVV10": 1.15, "rev-vdW-DF2": 1.17, "RPBE": 1.49}, "agreement": "The slab's 2 methods with dispersion agree on the sign, and span 0.02 eV, or 2% of r²SCAN+rVV10's value. RPBE, without dispersion, has the same sign as r²SCAN+rVV10."}, {"quantity": "desorption energy from the lowest adsorbed product found", "definition": "The energy of the products apart less that of this adsorbed product. No barrier to it was searched for.", "eV": {"r²SCAN+rVV10": 2.49, "rev-vdW-DF2": 1.68, "RPBE": 0.06}, "agreement": "The slab's 2 methods with dispersion agree on the sign, and span 0.81 eV, or 33% of r²SCAN+rVV10's value. RPBE, without dispersion, has the same sign as r²SCAN+rVV10."}], "notes": ["Where two minima follow each other on the path, the saddle between them wasn't located. They can differ in conformation or in bonding."], "states": {"about": "All of these are r²SCAN+rVV10's, unless a key names another method. An atom's number is its place in the cell, and a bonded neighbour is any atom within about 1.3 times the sum of the covalent radii, which at a saddle can be a mere contact. Energies count from the surface before the step, with any arriving gas far away. An imaginary wavenumber is from DFT's curvature along a direction that the optimiser's model gave, so its size is a lower limit. Where a molecule has no bound empty level, its LUMO is a state of its box. A d band's centre is taken from 10 eV below the Fermi level to 5 eV above. The dipole is the whole cell's, and is positive where its positive end is on top.", "in_order": [{"state": "the surface before the step", "is": "a minimum", "energy_eV": 0.0, "lengths_Å": {"Ta65–F70": 4.01, "Ta62–F70": 2.31, "Ta57–F70": 2.16, "Ta58–F70": 2.2}, "bonded_neighbours_Å": {"Ta57": "F70 2.16, 10 Ta at 2.77 to 3.40", "Ta58": "F70 2.20, 10 Ta at 2.75 to 3.32", "Ta62": "F67 2.19, F70 2.31, 11 Ta at 2.81 to 3.47", "Ta65": "F66 1.86, F67 1.99, F68 2.02, F69 2.04, Ta50 2.65, Ta49 3.13, Ta61 3.16, Ta62 3.16", "F70": "Ta57 2.16, Ta58 2.20, Ta62 2.31"}, "bader_charges_e": {"Ta57": 0.15, "Ta58": 0.14, "Ta62": 0.49, "Ta65": 1.77, "F70": -0.78}, "work_function_eV": 4.89, "d_band_centres_from_the_fermi_level_eV": {"Ta57": 0.62, "Ta58": 0.62, "Ta62": 0.71, "Ta65": 0.23}, "dipole_e_Å": 0.1}, {"state": "the path's start", "is": "a minimum", "energy_eV": 0.39, "lengths_Å": {"Ta65–F70": 5.07, "Ta62–F70": 5.0, "Ta57–F70": 2.21, "Ta58–F70": 4.67}, "other_bonds_since_the_reactants": "Ta50–F66, Ta56–F70 and Ta60–F70 formed"}, {"state": "intermediate 1", "is": "a minimum", "energy_eV": 1.15, "lengths_Å": {"Ta65–F70": 2.33, "Ta62–F70": 3.11, "Ta57–F70": 2.2, "Ta58–F70": 3.96}, "other_bonds_since_the_reactants": "Ta50–F66, Ta61–F70 and Ta64–F69 formed"}, {"state": "the saddle", "is": "a saddle", "energy_eV": 1.16, "lengths_Å": {"Ta65–F70": 2.25, "Ta62–F70": 3.12, "Ta57–F70": 2.28, "Ta58–F70": 4.02}, "angles_deg": {"Ta62–F70–Ta65": 67, "Ta57–F70–Ta65": 137, "Ta58–F70–Ta65": 111}, "imaginary_wavenumber_per_cm": 30, "bonded_neighbours_Å": {"Ta57": "F70 2.28, 10 Ta at 2.77 to 3.37", "Ta58": "10 Ta at 2.77 to 3.33", "Ta62": "F67 2.14, 11 Ta at 2.80 to 3.42", "Ta65": "F66 2.00, F67 2.03, F68 2.03, F70 2.25, F69 2.46, Ta61 2.54, Ta50 2.85, Ta62 3.04, Ta49 3.07", "F70": "Ta65 2.25, Ta57 2.28, Ta61 2.29"}, "bader_charges_e": {"Ta57": 0.12, "Ta58": -0.12, "Ta62": 0.38, "Ta65": 1.5, "F70": -0.78}, "work_function_eV": 4.5, "dipole_e_Å": 0.36, "other_bonds_since_the_reactants": "Ta50–F66, Ta61–F70 and Ta64–F69 formed, and Ta65–F69 parted"}, {"state": "the path's end", "is": "a minimum", "energy_eV": 0.39, "lengths_Å": {"Ta65–F70": 2.0, "Ta62–F70": 3.73, "Ta57–F70": 3.64, "Ta58–F70": 5.33}, "bonded_neighbours_Å": {"Ta57": "10 Ta at 2.74 to 3.31", "Ta58": "10 Ta at 2.73 to 3.29", "Ta62": "F67 2.15, 11 Ta at 2.86 to 3.44", "Ta65": "F66 2.00, F70 2.00, F67 2.02, F68 2.02, Ta61 2.68, Ta50 2.72, Ta62 2.97, Ta49 3.00", "F70": "Ta65 2.00, Ta61 2.27"}, "bader_charges_e": {"Ta57": -0.14, "Ta58": -0.15, "Ta62": 0.38, "Ta65": 1.55, "F70": -0.75}, "work_function_eV": 4.49, "dipole_e_Å": 0.35, "other_bonds_since_the_reactants": "Ta50–F66, Ta59–F69, Ta60–F69, Ta61–F70 and Ta64–F69 formed, and Ta61–F69 and Ta65–F69 parted"}, {"state": "the surface after the step", "is": "a minimum", "bonded_neighbours_Å": {"Ta57": "10 Ta at 2.78 to 3.30", "Ta58": "10 Ta at 2.78 to 3.29", "Ta62": "10 Ta at 2.78 to 3.29"}, "bader_charges_e": {"Ta57": -0.13, "Ta58": -0.13, "Ta62": -0.13}, "work_function_eV": 4.98, "dipole_e_Å": 0.04}, {"state": "the leaving gas", "is": "a molecule of TaF₅", "lengths_Å": {"Ta65–F70": 1.84}, "bonded_neighbours_Å": {"Ta65": "F68 1.84, F70 1.84, F66 1.84, F67 1.88, F69 1.88", "F70": "Ta65 1.84"}, "bader_charges_e": {"Ta65": 3.21, "F70": -0.63}, "homo_lumo_gap_eV": {"r²SCAN+rVV10": 7.47}}]}, "structures": {"about": "Positions in Å of the reacting groups and the atoms that hold them, with the vacuum along +z. The minima and saddles are r²SCAN+rVV10's. The slab is periodic in its plane, so two bonded atoms may be printed a cell apart.", "the path's start": "Ta49 3.76 5.39 13.16; Ta50 2.87 8.13 12.95; Ta56 -3.81 2.70 12.94; Ta57 -2.00 5.41 12.92; Ta58 -2.91 8.07 12.90; Ta59 0.04 -0.03 12.90; Ta60 -0.88 2.56 12.88; Ta61 0.91 5.31 12.90; Ta62 -0.08 8.05 13.13; Ta64 1.95 2.62 12.85; Ta65 1.82 6.69 15.00; F66 2.91 8.35 15.17; F67 0.19 7.87 15.24; F68 3.47 5.56 15.28; F69 0.61 5.10 15.15; F70 -2.18 3.65 14.26", "the saddle": "Ta49 3.84 5.40 13.10; Ta50 2.86 8.09 13.04; Ta56 -3.79 2.72 12.88; Ta57 -1.97 5.39 12.97; Ta58 -2.91 8.09 12.88; Ta59 0.03 0.02 12.87; Ta60 -1.03 2.60 12.87; Ta61 0.89 5.31 12.78; Ta62 -0.02 8.13 13.07; Ta64 1.94 2.59 12.95; Ta65 1.60 6.40 14.96; F66 2.77 8.01 15.20; F67 0.19 7.83 15.18; F68 3.40 5.48 15.20; F69 1.49 3.97 14.53; F70 -0.42 5.47 14.64", "the path's end": "Ta49 3.82 5.29 13.13; Ta50 2.90 8.11 12.95; Ta56 -3.85 2.72 12.90; Ta57 -1.98 5.40 12.85; Ta58 -2.88 8.10 12.91; Ta59 0.01 0.00 12.94; Ta60 -1.10 2.71 12.87; Ta61 0.90 5.32 12.90; Ta62 0.02 8.03 13.16; Ta64 1.96 2.61 12.92; Ta65 1.90 6.63 15.00; F66 3.10 8.22 15.18; F67 0.28 7.81 15.28; F68 3.55 5.50 15.24; F69 0.36 1.86 14.26; F70 0.81 4.96 15.14"}, "notes_on_the_results": {"doubts": ["Intermediate 1 lies 0.77 eV above the path's start. No path up to it was converged, so a higher saddle may lie there.", "By the path's end, Ta65–F69 parted too. The equation doesn't show that, and the energies include it."]}, "run_times": ["search for an adatom's site with the learned potential PET-MAD and D3(BJ), 2 runs (70 atoms): 481 to 597 s each on 16 vCPUs (AMD EPYC).", "r²SCAN+rVV10 relaxation, with the learned potential PET-MAD choosing the steps, 8 runs (64 to 70 atoms): 311 to 864 s each on 16 vCPUs (AMD EPYC, AMD EPYC 9755, Intel Xeon, Intel Xeon 6975P-C).", "r²SCAN+rVV10 single point, with a search for lower electronic states, 12 runs (64 to 70 atoms): 1,742 to 6,250 s each on 16 vCPUs (AMD EPYC, Intel Xeon, Intel Xeon 6975P-C, Intel Xeon Platinum 8259CL).", "r²SCAN+rVV10 relaxations of a molecule in the DFT code, from several shapes and spins (6 atoms): 149 s on 8 vCPUs (Intel Xeon).", "search for the step's paths with the learned potential PET-MAD and D3(BJ) (70 atoms): 1,979 s on 16 vCPUs (AMD EPYC).", "starts for a second search with the learned potential PET-MAD and D3(BJ) (70 atoms): 150 s on 8 vCPUs (AMD EPYC).", "searches for saddles and their ends with a learned potential, and not DFT (70 atoms): 18 s on one shared H100.", "single points on a second search's paths with the learned potential PET-MAD and D3(BJ) (70 atoms): 89 s on 4 vCPUs (AMD EPYC).", "r²SCAN+rVV10 search for saddles and their ends in the DFT code, with the learned potential PET-MAD choosing the steps (70 atoms): 24,043 s on 16 vCPUs (Intel Xeon).", "r²SCAN+rVV10 relaxation of a molecule in the DFT code, with the learned potential PET-MAD choosing the steps, 2 runs (6 atoms): 54 to 91 s each on 8 vCPUs (Intel Xeon).", "r²SCAN+rVV10 single point of a molecule in the DFT code, with a search for lower electronic states, 2 runs (6 atoms): 93 to 99 s each on 8 vCPUs (Intel Xeon).", "rev-vdW-DF2 single point of a molecule in the DFT code, with a search for lower electronic states (6 atoms): 26 s on 8 vCPUs (AMD EPYC 9755).", "RPBE single point of a molecule in the DFT code, with a search for lower electronic states (6 atoms): 9 s on 8 vCPUs (AMD EPYC 9755).", "rev-vdW-DF2 single point, with a search for lower electronic states, 2 runs (70 atoms): 841 to 1,208 s each on 16 vCPUs (AMD EPYC, Intel Xeon 6975P-C).", "RPBE single point, with a search for lower electronic states, 2 runs (70 atoms): 969 to 1,006 s each on 16 vCPUs (Intel Xeon, Intel Xeon 6975P-C).", "rev-vdW-DF2 single points on 3 structures in the DFT code, with a search for lower electronic states (70 atoms): 7,887 s on 16 vCPUs (Intel Xeon Platinum 8259CL).", "RPBE single points on 3 structures in the DFT code, with a search for lower electronic states (70 atoms): 2,893 s on 16 vCPUs (Intel Xeon 6975P-C).", "r²SCAN+rVV10 force constants by finite differences in the DFT code, 4 runs (64 to 70 atoms): 2,063 to 12,352 s each on 16 vCPUs (Intel Xeon 6975P-C, Intel Xeon Platinum 8259CL, Intel Xeon Platinum 8488C).", "r²SCAN+rVV10 force constants by finite differences in the DFT code (6 atoms): 243 s on 8 vCPUs (AMD EPYC 9755).", "search for paths from an adatom's other sides with the learned potential PET-MAD and D3(BJ) (70 atoms): 1,412 s on 16 vCPUs (AMD EPYC)."]}